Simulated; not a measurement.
{"material": "CuGa₂ on AlN(000-1)", "family": "contacts to nitride semiconductors", "design": {"semiconductor": "AlN", "face": "(000-1)", "contact": "CuGa2"}, "name": "CuGa₂ on AlN(000-1)", "semiconductor": "AlN", "semiconductor_face": "(000-1)", "contact": "CuGa2", "contact_structure": "relaxed from COD 1524302", "contact_space_group": "P4/mmm", "spin": "none, so any magnetic order is left out", "terminating_element": null, "segregated_element": null, "method": "Periodic cells of alternating semiconductor and contact, each with two interfaces and its own orientation of the contact, which takes the strain. The learned potential PET-MAD chose each cell's endings and arrangement. Our DFT code then relaxed all but the semiconductor's middle in r²SCAN (PAW, 480 eV). A barrier joins r²SCAN's Fermi level to the bulk's HSE06 band edges through the electrostatic potential in that middle, with spin–orbit coupling in the valence edge. It is the named face's, and the interface energy is the mean of that face's and the opposite one's. The interface energy is against the bulk semiconductor and the strained contact, whose strain energy is the learned potential's, at the chemical potentials given, which are in the middle of any range that is left free, and against the pure element for any added atoms. That with no reservoir has each cell at the potentials that favour it least, of those that the two crystals allow. A relaxation has settled once its forces are under 0.12 eV/Å and the next step promises under 0.03 eV, or once they are under 0.35 eV/Å and two steps have gained under 0.03 eV.", "check_against_measurements": {"summary": "This method failed its comparison with measurements on such contacts. Against published electron barriers of 13 contacts on GaN and AlN, it was 1.16 eV off (root mean square), though studies of n-type and p-type layers differ by more than that among themselves. Within one study, the difference between two contacts was 1.00 eV off, which is worse than the 0.42 eV of predicting none. AlGaN₂, BN, most compounds and interface energies are unchecked. That comparison came before the search was made to favour stoichiometric faces, and a rerun of most of its cases was still worse than predicting none. The calculated gaps of GaN and AlN are 3.15 and 5.61 eV, against a measured 3.43 (Liu et al., MRS Proceedings) and 6.02 (Physical Review B 82, 075208, 2010). So these values are this method's, and aren't known to be a real contact's.", "properties": {}}, "notes": ["on this polar face the barrier is rough, as the potential's slope in the semiconductor's middle is followed in a straight line to the face", "every interface is clean and at 0 K; the search lets the outer 3 to 4 Å of each crystal mix, which for a reactive metal can take up most or all of the contact, as that may be only 11 Å thick", "the search is short and can miss the lowest arrangement, and the barriers have no image lowering or band bending", "the k-mesh is shifted to leave out the zone's centre, so states at a band's very edge aren't sampled; a negative barrier means that the Fermi level lies in the band, and its size is rough", "VASP supplied the band edges' small steps from the k-mesh to the true extrema, and the spin–orbit shift", "in choosing the cells, any more or less N than a stoichiometric face has was priced at whichever end of the semiconductor's range of chemical potentials favours it least", "the search could add or remove outer atoms, so the element that meets the contact needn't be the one that usually ends this face"], "electron_barrier_eV": 1.82, "hole_barrier_eV": 3.79, "hse06_band_gap_eV": 5.61, "interface_energy_J_per_m2": 1.38, "interface_energy_with_no_reservoir_J_per_m2": 1.39, "values_are": "means over the cells", "cells_without_a_result": 0, "barrier_standard_error_eV": 0.16, "barrier_standard_error_is": "from the 0.27 eV by which such a contact's cells usually scatter", "chemical_potentials_against_the_elements_eV": {"Al": -1.63, "N": -1.63, "Cu": -0.12, "Ga": -0.06}, "cells": [{"contact_face": "(001)", "contact_strains_percent": [-0.7, -4.5], "area_angstrom2": 75.2, "formula": "Al81Cu30Ga59N81", "electron_barrier_eV": 1.84, "hole_barrier_eV": 3.77, "interface_energy_J_per_m2": 1.37, "rough_electron_barrier_at_the_opposite_face_eV": 2.73, "k_mesh": [6, 2, 1], "largest_force_eV_per_angstrom": 0.02, "relaxation_settled": true, "thickest_mixed_layer_angstrom": 0.0, "contact_atoms": 89, "contact_atoms_over_3.6_angstrom_from_the_semiconductors": 70, "structure_from_the_learned_potential": {"lattice_angstrom": [[4.659, 2.69, 0.0], [-9.318, 10.759, 0.0], [-0.297, -1.731, 40.204]], "species": ["Cu", "Cu", "Cu", "Cu", "Cu", "Cu", "Cu", "Cu", "Cu", "Cu", "Ga", "Ga", "Ga", "Ga", "Ga", "Ga", "Ga", "Ga", "Ga", "Ga", "Al", "Al", "Al", "Al", "Al", "Al", "Al", "Al", "Al", "N", "N", "N", "N", "N", "N", "N", "N", "N", "Al", "Al", "Al", "Al", "Al", "Al", "Al", "Al", "Al", "N", "N", "N", "N", "N", "N", "N", "N", "N", "Al", "Al", "Al", "Al", "Al", "Al", "Al", "Al", "Al", "N", "N", "N", "N", "N", "N", "N", "N", "N", "Al", "Al", "Al", "Al", "Al", "Al", "Al", "Al", "Al", "N", "N", "N", "N", "N", "N", "N", "N", "N", "Al", "Al", "Al", "Al", "Al", "Al", "Al", "Al", "Al", "N", "N", "N", "N", "N", "N", "N", "N", "N", "Al", "Al", "Al", "Al", "Al", "Al", "Al", "Al", "Al", "N", "N", "N", "N", "N", "N", "N", "N", "N", "Al", "Al", "Al", "Al", "Al", "Al", "Al", "Al", "Al", "N", "N", "N", "N", "N", "N", "N", "N", "N", "Al", "Al", "Al", "Al", "Al", "Al", "Al", "Al", "Al", "N", "N", "N", "N", "N", "N", "N", "N", "N", "Al", "Al", "Al", "Al", "Al", "Al", "Al", "Al", "Al", "N", "N", "N", "N", "N", "N", "N", "N", "N", "Ga", "Ga", "Ga", "Ga", "Ga", "Ga", "Ga", "Ga", "Ga", "Cu", "Cu", "Cu", "Cu", "Cu", "Cu", "Cu", "Cu", "Cu", "Cu", "Ga", "Ga", "Ga", "Ga", "Ga", "Ga", "Ga", "Ga", "Ga", "Ga", "Ga", "Ga", "Ga", "Ga", "Ga", "Ga", "Ga", "Ga", "Ga", "Ga", "Cu", "Cu", "Cu", "Cu", "Cu", "Cu", "Cu", "Cu", "Cu", "Cu", "Ga", "Ga", "Ga", "Ga", "Ga", "Ga", "Ga", "Ga", "Ga", "Ga", "Ga", "Ga", "Ga", "Ga", "Ga", "Ga", "Ga", "Ga", "Ga", "Ga"], "cartesian_positions_angstrom": [[-3.267, 8.83, -14.565], [-1.874, 6.414, -14.554], [-4.667, 11.244, -14.553], [-5.618, 7.472, -14.541], [-4.226, 5.065, -14.534], [-0.478, 3.986, -14.529], [-7.006, 9.884, -14.534], [3.245, 2.908, -14.528], [0.918, 1.553, -14.523], [1.837, 5.334, -14.523], [-1.411, 8.29, -12.824], [-2.812, 10.716, -12.825], [0.003, 5.862, -12.812], [-8.866, 10.464, -12.814], [1.421, 3.417, -12.794], [-0.953, 2.151, -12.796], [-6.486, 11.747, -12.788], [-2.347, 4.581, -12.79], [-5.103, 9.35, -12.781], [-3.731, 6.974, -12.78], [-4.644, 8.078, -10.258], [-3.086, 5.377, -10.26], [-6.206, 10.777, -10.262], [-1.534, 2.678, -10.251], [1.551, 2.712, -10.25], [-9.301, 10.747, -10.244], [-0.001, 5.397, -10.243], [-3.093, 10.756, -10.238], [-1.547, 8.078, -10.238], [-3.092, 3.575, -9.662], [1.55, 0.914, -9.663], [3.12, 3.57, -9.66], [-6.207, 8.976, -9.662], [-4.648, 6.275, -9.661], [-0.007, 3.605, -9.66], [-4.648, 11.643, -9.661], [-3.101, 8.966, -9.661], [-1.556, 6.288, -9.66], [1.556, 6.273, -7.742], [-6.212, 8.97, -7.741], [1.551, 0.901, -7.742], [-4.656, 6.275, -7.74], [3.108, 3.582, -7.742], [-0.004, 3.591, -7.741], [-4.657, 11.652, -7.741], [-1.555, 6.279, -7.74], [-3.106, 8.965, -7.739], [1.551, 2.693, -7.18], [-3.104, 10.757, -7.179], [-1.553, 8.071, -7.178], [-9.315, 10.755, -7.179], [-3.104, 5.377, -7.179], [-6.213, 10.762, -7.18], [-1.552, 2.686, -7.179], [-0.001, 5.383, -7.179], [-4.66, 8.069, -7.18], [-6.212, 10.76, -5.263], [-4.658, 8.07, -5.263], [-3.105, 10.759, -5.262], [-3.105, 5.378, -5.262], [-1.552, 8.07, -5.262], [-1.551, 2.688, -5.263], [0.0, 5.381, -5.263], [0.002, -0.001, -5.263], [1.553, 2.691, -5.263], [1.553, 0.897, -4.689], [-6.212, 8.966, -4.69], [-4.659, 11.655, -4.689], [-4.658, 6.276, -4.689], [-3.106, 8.966, -4.689], [-3.105, 3.585, -4.689], [-1.554, 6.276, -4.689], [3.106, 3.584, -4.69], [-0.0, 3.587, -4.689], [1.553, 0.897, -2.781], [-6.212, 8.966, -2.781], [-4.659, 11.656, -2.781], [-4.659, 6.276, -2.781], [-3.106, 8.966, -2.781], [-3.106, 3.586, -2.781], [-1.553, 6.276, -2.781], [3.106, 3.586, -2.781], [0.0, 3.586, -2.781], [-6.212, 10.759, -2.193], [-4.659, 8.069, -2.193], [-3.106, 10.759, -2.193], [-3.106, 5.38, -2.193], [-1.553, 8.069, -2.193], [-1.553, 2.69, -2.193], [0.0, 5.38, -2.193], [0.0, 0.0, -2.193], [1.553, 2.69, -2.193], [-6.212, 10.759, -0.294], [-4.659, 8.069, -0.294], [-3.106, 10.759, -0.294], [-3.106, 5.38, -0.294], [-1.553, 8.069, -0.294], [-1.553, 2.69, -0.294], [0.0, 5.38, -0.294], [0.0, 0.0, -0.294], [1.553, 2.69, -0.294], [1.553, 0.897, 0.294], [-6.212, 8.966, 0.294], [-4.659, 11.656, 0.294], [-4.659, 6.276, 0.294], [-3.106, 8.966, 0.294], [-3.106, 3.586, 0.294], [-1.553, 6.276, 0.294], [3.106, 3.586, 0.294], [0.0, 3.586, 0.294], [1.553, 0.897, 2.193], [-6.212, 8.966, 2.193], [-4.659, 11.656, 2.193], [-4.659, 6.276, 2.193], [-3.106, 8.966, 2.193], [-3.106, 3.586, 2.193], [-1.553, 6.276, 2.193], [3.106, 3.586, 2.193], [0.0, 3.586, 2.193], [-6.212, 10.759, 2.781], [-4.659, 8.069, 2.781], [-3.106, 10.759, 2.781], [-3.106, 5.38, 2.781], [-1.553, 8.069, 2.781], [-1.553, 2.69, 2.781], [0.0, 5.38, 2.781], [0.0, 0.0, 2.781], [1.553, 2.69, 2.781], [-6.212, 10.76, 4.672], [-4.659, 8.068, 4.672], [-3.104, 10.76, 4.67], [-3.104, 5.377, 4.672], [-1.55, 8.069, 4.67], [-1.551, 2.689, 4.673], [0.002, 5.38, 4.672], [0.001, 0.001, 4.671], [1.553, 2.691, 4.672], [1.552, 0.898, 5.286], [-6.212, 8.967, 5.284], [-4.658, 11.656, 5.278], [-4.657, 6.274, 5.285], [-3.105, 8.965, 5.275], [-3.104, 3.584, 5.286], [-1.553, 6.276, 5.28], [3.106, 3.585, 5.284], [-0.001, 3.588, 5.285], [-3.106, 8.966, 7.152], [-4.658, 11.655, 7.157], [-1.554, 6.277, 7.16], [3.108, 3.583, 7.166], [-6.213, 8.969, 7.167], [-0.003, 3.591, 7.168], [1.549, 0.903, 7.17], [-4.656, 6.272, 7.168], [1.556, 6.27, 7.17], [-4.655, 8.07, 7.781], [-3.108, 10.755, 7.783], [-1.559, 8.07, 7.784], [-6.213, 10.767, 7.786], [-4.657, 13.44, 7.789], [-3.099, 5.373, 7.79], [-0.005, 5.386, 7.792], [1.549, 2.7, 7.793], [-1.547, 2.681, 7.794], [-4.646, 8.073, 9.651], [-3.113, 10.748, 9.654], [-1.566, 8.071, 9.656], [-6.214, 10.785, 9.658], [-3.083, 5.358, 9.664], [-4.653, 13.429, 9.664], [1.542, 2.72, 9.669], [-0.013, 5.398, 9.669], [-1.533, 2.664, 9.671], [-6.216, 8.974, 10.224], [-4.65, 6.263, 10.229], [1.536, 0.923, 10.257], [1.57, 6.242, 10.271], [-0.021, 3.619, 10.291], [3.124, 3.551, 10.294], [-4.649, 11.635, 10.302], [-1.567, 6.298, 10.302], [-3.108, 8.967, 10.303], [-6.253, 9.031, 12.135], [-4.614, 6.19, 12.142], [1.42, 1.099, 12.191], [1.673, 6.029, 12.214], [-0.158, 3.818, 12.254], [3.22, 3.352, 12.263], [-1.642, 6.424, 12.28], [-4.593, 11.532, 12.282], [-3.114, 8.982, 12.286], [-6.346, 12.014, 13.972], [-2.135, 4.7, 13.971], [1.534, 3.654, 13.979], [-0.781, 2.258, 13.98], [-3.517, 7.141, 13.973], [-4.926, 9.583, 13.973], [-1.315, 8.412, 13.981], [-2.726, 10.855, 13.979], [-8.764, 10.595, 13.986], [0.102, 6.019, 13.992], [-4.536, 11.442, 15.679], [3.379, 3.12, 15.675], [1.993, 5.535, 15.65], [-4.058, 5.248, 15.612], [-5.453, 7.657, 15.586], [-6.844, 10.071, 15.602], [1.089, 1.718, 15.642], [-0.306, 4.124, 15.67], [-1.712, 6.549, 15.682], [-3.121, 8.996, 15.675], [-4.512, 11.413, 18.147], [3.408, 3.076, 18.148], [2.01, 5.494, 18.134], [-4.046, 5.223, 18.11], [-5.442, 7.642, 18.093], [-6.838, 10.06, 18.105], [1.086, 1.716, 18.13], [-0.31, 4.136, 18.145], [-1.711, 6.561, 18.149], [-3.113, 8.988, 18.143], [-8.7, 10.603, 19.812], [-0.783, 2.263, 19.815], [-2.185, 4.684, 19.808], [-3.587, 7.106, 19.799], [-4.983, 9.526, 19.8], [-6.376, 11.945, 19.811], [1.547, 3.608, 19.816], [0.151, 6.033, 19.81], [-1.247, 8.457, 19.802], [-2.643, 10.876, 19.802], [-4.512, 11.41, 21.493], [3.409, 3.071, 21.504], [2.011, 5.494, 21.502], [-4.047, 5.227, 21.493], [-5.444, 7.646, 21.491], [-6.839, 10.063, 21.498], [1.082, 1.724, 21.502], [-0.318, 4.147, 21.494], [-1.718, 6.571, 21.482], [-3.116, 8.992, 21.481], [-4.513, 11.406, 23.996], [3.405, 3.069, 24.011], [2.009, 5.486, 24.01], [-4.044, 5.21, 23.999], [-5.437, 7.62, 23.998], [-6.831, 10.035, 24.007], [1.092, 1.695, 24.008], [-0.306, 4.121, 23.994], [-1.707, 6.55, 23.977], [-3.11, 8.978, 23.978]]}, "structure_relaxed_in_r2scan": {"lattice_angstrom": [[4.659, 2.69, 0.0], [-9.318, 10.759, 0.0], [-0.284, -1.713, 40.245]], "species": ["Cu", "Cu", "Cu", "Cu", "Cu", "Cu", "Cu", "Cu", "Cu", "Cu", "Ga", "Ga", "Ga", "Ga", "Ga", "Ga", "Ga", "Ga", "Ga", "Ga", "Al", "Al", "Al", "Al", "Al", "Al", "Al", "Al", "Al", "N", "N", "N", "N", "N", "N", "N", "N", "N", "Al", "Al", "Al", "Al", "Al", "Al", "Al", "Al", "Al", "N", "N", "N", "N", "N", "N", "N", "N", "N", "Al", "Al", "Al", "Al", "Al", "Al", "Al", "Al", "Al", "N", "N", "N", "N", "N", "N", "N", "N", "N", "Al", "Al", "Al", "Al", "Al", "Al", "Al", "Al", "Al", "N", "N", "N", "N", "N", "N", "N", "N", "N", "Al", "Al", "Al", "Al", "Al", "Al", "Al", "Al", "Al", "N", "N", "N", "N", "N", "N", "N", "N", "N", "Al", "Al", "Al", "Al", "Al", "Al", "Al", "Al", "Al", "N", "N", "N", "N", "N", "N", "N", "N", "N", "Al", "Al", "Al", "Al", "Al", "Al", "Al", "Al", "Al", "N", "N", "N", "N", "N", "N", "N", "N", "N", "Al", "Al", "Al", "Al", "Al", "Al", "Al", "Al", "Al", "N", "N", "N", "N", "N", "N", "N", "N", "N", "Al", "Al", "Al", "Al", "Al", "Al", "Al", "Al", "Al", "N", "N", "N", "N", "N", "N", "N", "N", "N", "Ga", "Ga", "Ga", "Ga", "Ga", "Ga", "Ga", "Ga", "Ga", "Cu", "Cu", "Cu", "Cu", "Cu", "Cu", "Cu", "Cu", "Cu", "Cu", "Ga", "Ga", "Ga", "Ga", "Ga", "Ga", "Ga", "Ga", "Ga", "Ga", "Ga", "Ga", "Ga", "Ga", "Ga", "Ga", "Ga", "Ga", "Ga", "Ga", "Cu", "Cu", "Cu", "Cu", "Cu", "Cu", "Cu", "Cu", "Cu", "Cu", "Ga", "Ga", "Ga", "Ga", "Ga", "Ga", "Ga", "Ga", "Ga", "Ga", "Ga", "Ga", "Ga", "Ga", "Ga", "Ga", "Ga", "Ga", "Ga", "Ga"], "cartesian_positions_angstrom": [[-3.286, 8.824, -14.621], [-1.887, 6.394, -14.614], [-4.69, 11.25, -14.613], [-5.644, 7.458, -14.631], [-4.25, 5.048, -14.624], [-0.494, 3.962, -14.602], [-7.033, 9.87, -14.616], [3.217, 2.912, -14.604], [0.896, 1.532, -14.599], [1.808, 5.327, -14.607], [-1.426, 8.268, -12.858], [-2.84, 10.717, -12.855], [-0.014, 5.817, -12.84], [-8.915, 10.476, -12.833], [1.402, 3.371, -12.816], [-1.005, 2.163, -12.812], [-6.508, 11.707, -12.801], [-2.396, 4.586, -12.8], [-5.122, 9.326, -12.794], [-3.759, 6.967, -12.793], [-4.638, 8.084, -10.293], [-3.077, 5.374, -10.287], [-6.205, 10.788, -10.284], [-1.526, 2.674, -10.276], [1.552, 2.719, -10.275], [-9.298, 10.746, -10.274], [-0.0, 5.4, -10.275], [-3.095, 10.756, -10.281], [-1.549, 8.077, -10.282], [-3.089, 3.573, -9.665], [1.549, 0.918, -9.661], [3.123, 3.57, -9.657], [-6.209, 8.98, -9.673], [-4.647, 6.275, -9.675], [-0.005, 3.608, -9.657], [-4.644, 11.646, -9.659], [-3.096, 8.969, -9.662], [-1.551, 6.291, -9.66], [1.559, 6.272, -7.764], [-6.211, 8.97, -7.768], [1.552, 0.904, -7.762], [-4.655, 6.276, -7.77], [3.112, 3.581, -7.76], [-0.002, 3.594, -7.76], [-4.654, 11.652, -7.762], [-1.553, 6.282, -7.763], [-3.102, 8.967, -7.765], [1.552, 2.695, -7.167], [-3.101, 10.759, -7.168], [-1.55, 8.073, -7.169], [-9.313, 10.756, -7.166], [-3.104, 5.378, -7.173], [-6.212, 10.762, -7.171], [-1.549, 2.686, -7.168], [0.0, 5.386, -7.167], [-4.658, 8.07, -7.175], [-6.211, 10.76, -5.273], [-4.658, 8.07, -5.275], [-3.104, 10.759, -5.272], [-3.105, 5.38, -5.274], [-1.552, 8.071, -5.273], [-1.552, 2.689, -5.271], [0.0, 5.382, -5.271], [0.002, -0.001, -5.271], [1.553, 2.692, -5.271], [1.554, 0.898, -4.677], [-6.21, 8.967, -4.678], [-4.658, 11.655, -4.677], [-4.658, 6.277, -4.678], [-3.106, 8.966, -4.678], [-3.105, 3.587, -4.677], [-1.553, 6.278, -4.678], [3.108, 3.586, -4.677], [0.0, 3.588, -4.677], [1.553, 0.897, -2.781], [-6.212, 8.966, -2.781], [-4.659, 11.656, -2.781], [-4.659, 6.276, -2.781], [-3.106, 8.966, -2.781], [-3.106, 3.586, -2.781], [-1.553, 6.276, -2.781], [3.106, 3.586, -2.781], [0.0, 3.586, -2.781], [-6.212, 10.759, -2.193], [-4.659, 8.069, -2.193], [-3.106, 10.759, -2.193], [-3.106, 5.38, -2.193], [-1.553, 8.069, -2.193], [-1.553, 2.69, -2.193], [0.0, 5.38, -2.193], [0.0, 0.0, -2.193], [1.553, 2.69, -2.193], [-6.212, 10.759, -0.294], [-4.659, 8.069, -0.294], [-3.106, 10.759, -0.294], [-3.106, 5.38, -0.294], [-1.553, 8.069, -0.294], [-1.553, 2.69, -0.294], [0.0, 5.38, -0.294], [0.0, 0.0, -0.294], [1.553, 2.69, -0.294], [1.553, 0.897, 0.294], [-6.212, 8.966, 0.294], [-4.659, 11.656, 0.294], [-4.659, 6.276, 0.294], [-3.106, 8.966, 0.294], [-3.106, 3.586, 0.294], [-1.553, 6.276, 0.294], [3.106, 3.586, 0.294], [0.0, 3.586, 0.294], [1.553, 0.897, 2.193], [-6.212, 8.966, 2.193], [-4.659, 11.656, 2.193], [-4.659, 6.276, 2.193], [-3.106, 8.966, 2.193], [-3.106, 3.586, 2.193], [-1.553, 6.276, 2.193], [3.106, 3.586, 2.193], [0.0, 3.586, 2.193], [-6.212, 10.759, 2.781], [-4.659, 8.069, 2.781], [-3.106, 10.759, 2.781], [-3.106, 5.38, 2.781], [-1.553, 8.069, 2.781], [-1.553, 2.69, 2.781], [0.0, 5.38, 2.781], [0.0, 0.0, 2.781], [1.553, 2.69, 2.781], [-6.212, 10.76, 4.679], [-4.659, 8.069, 4.68], [-3.104, 10.76, 4.678], [-3.105, 5.379, 4.679], [-1.551, 8.07, 4.678], [-1.551, 2.69, 4.679], [0.002, 5.381, 4.678], [0.002, 0.001, 4.678], [1.554, 2.692, 4.679], [1.554, 0.899, 5.276], [-6.211, 8.967, 5.279], [-4.657, 11.656, 5.271], [-4.657, 6.276, 5.278], [-3.105, 8.967, 5.27], [-3.103, 3.586, 5.275], [-1.552, 6.278, 5.271], [3.109, 3.586, 5.273], [0.001, 3.589, 5.273], [-3.105, 8.967, 7.163], [-4.656, 11.655, 7.166], [-1.552, 6.28, 7.166], [3.113, 3.583, 7.17], [-6.211, 8.97, 7.179], [0.0, 3.595, 7.171], [1.552, 0.905, 7.175], [-4.654, 6.274, 7.179], [1.561, 6.271, 7.174], [-4.654, 8.071, 7.769], [-3.106, 10.755, 7.764], [-1.557, 8.073, 7.764], [-6.212, 10.77, 7.768], [-4.652, 13.442, 7.766], [-3.096, 5.374, 7.768], [-0.002, 5.391, 7.765], [1.552, 2.704, 7.766], [-1.542, 2.682, 7.766], [-4.643, 8.074, 9.667], [-3.111, 10.749, 9.662], [-1.563, 8.073, 9.662], [-6.213, 10.792, 9.668], [-3.076, 5.359, 9.668], [-4.646, 13.433, 9.667], [1.547, 2.724, 9.666], [-0.006, 5.402, 9.667], [-1.527, 2.668, 9.667], [-6.216, 8.98, 10.197], [-4.645, 6.261, 10.201], [1.538, 0.932, 10.225], [1.578, 6.244, 10.231], [-0.014, 3.622, 10.244], [3.129, 3.558, 10.248], [-4.645, 11.642, 10.268], [-1.559, 6.299, 10.264], [-3.102, 8.97, 10.274], [-6.26, 9.056, 12.125], [-4.583, 6.147, 12.133], [1.403, 1.152, 12.185], [1.703, 6.003, 12.197], [-0.148, 3.832, 12.231], [3.23, 3.342, 12.239], [-1.647, 6.426, 12.269], [-4.597, 11.517, 12.275], [-3.122, 8.974, 12.288], [-6.355, 11.959, 13.96], [-2.175, 4.706, 13.95], [1.532, 3.61, 13.942], [-0.803, 2.26, 13.934], [-3.548, 7.138, 13.971], [-4.939, 9.55, 13.975], [-1.312, 8.418, 13.96], [-2.712, 10.839, 13.959], [-8.752, 10.578, 13.947], [0.103, 6.011, 13.949], [-4.534, 11.429, 15.644], [3.379, 3.098, 15.626], [1.985, 5.512, 15.615], [-4.065, 5.23, 15.606], [-5.458, 7.64, 15.597], [-6.852, 10.052, 15.602], [1.073, 1.703, 15.613], [-0.321, 4.117, 15.624], [-1.719, 6.545, 15.642], [-3.125, 8.988, 15.651], [-4.525, 11.417, 18.121], [3.394, 3.081, 18.11], [1.999, 5.5, 18.102], [-4.054, 5.226, 18.095], [-5.448, 7.641, 18.091], [-6.841, 10.053, 18.094], [1.083, 1.708, 18.102], [-0.314, 4.128, 18.11], [-1.715, 6.555, 18.119], [-3.121, 8.986, 18.124], [-8.707, 10.601, 19.789], [-0.787, 2.258, 19.787], [-2.188, 4.677, 19.788], [-3.588, 7.099, 19.789], [-4.989, 9.524, 19.791], [-6.385, 11.945, 19.792], [1.539, 3.606, 19.788], [0.144, 6.027, 19.786], [-1.251, 8.452, 19.785], [-2.65, 10.874, 19.787], [-4.519, 11.415, 21.478], [3.401, 3.078, 21.482], [2.004, 5.495, 21.48], [-4.051, 5.222, 21.48], [-5.448, 7.64, 21.482], [-6.845, 10.057, 21.486], [1.077, 1.717, 21.482], [-0.321, 4.138, 21.474], [-1.719, 6.563, 21.469], [-3.119, 8.989, 21.47], [-4.526, 11.416, 23.957], [3.396, 3.077, 23.967], [2.004, 5.492, 23.969], [-4.048, 5.218, 23.967], [-5.445, 7.636, 23.968], [-6.843, 10.049, 23.973], [1.076, 1.703, 23.968], [-0.322, 4.123, 23.954], [-1.723, 6.553, 23.944], [-3.126, 8.987, 23.945]]}}, {"contact_face": "(001)", "contact_strains_percent": [-3.5, -4.5], "area_angstrom2": 58.5, "formula": "Al63Cu24Ga47N63", "electron_barrier_eV": 1.78, "hole_barrier_eV": 3.83, "interface_energy_J_per_m2": 1.38, "rough_electron_barrier_at_the_opposite_face_eV": 2.66, "k_mesh": [6, 4, 1], "largest_force_eV_per_angstrom": 0.028, "relaxation_settled": true, "thickest_mixed_layer_angstrom": 0.0, "contact_atoms": 71, "contact_atoms_over_3.6_angstrom_from_the_semiconductors": 56, "structure_from_the_learned_potential": {"lattice_angstrom": [[4.659, 2.69, 0.0], [-7.765, 8.069, 0.0], [1.0, -3.974, 40.371]], "species": ["Cu", "Cu", "Cu", "Cu", "Cu", "Cu", "Cu", "Cu", "Ga", "Ga", "Ga", "Ga", "Ga", "Ga", "Ga", "Ga", "Al", "Al", "Al", "Al", "Al", "Al", "Al", "N", "N", "N", "N", "N", "N", "N", "Al", "Al", "Al", "Al", "Al", "Al", "Al", "N", "N", "N", "N", "N", "N", "N", "Al", "Al", "Al", "Al", "Al", "Al", "Al", "N", "N", "N", "N", "N", "N", "N", "Al", "Al", "Al", "Al", "Al", "Al", "Al", "N", "N", "N", "N", "N", "N", "N", "Al", "Al", "Al", "Al", "Al", "Al", "Al", "N", "N", "N", "N", "N", "N", "N", "Al", "Al", "Al", "Al", "Al", "Al", "Al", "N", "N", "N", "N", "N", "N", "N", "Al", "Al", "Al", "Al", "Al", "Al", "Al", "N", "N", "N", "N", "N", "N", "N", "Al", "Al", "Al", "Al", "Al", "Al", "Al", "N", "N", "N", "N", "N", "N", "N", "Al", "Al", "Al", "Al", "Al", "Al", "Al", "N", "N", "N", "N", "N", "N", "N", "Ga", "Ga", "Ga", "Ga", "Ga", "Ga", "Ga", "Cu", "Cu", "Cu", "Cu", "Cu", "Cu", "Cu", "Cu", "Ga", "Ga", "Ga", "Ga", "Ga", "Ga", "Ga", "Ga", "Ga", "Ga", "Ga", "Ga", "Ga", "Ga", "Ga", "Ga", "Cu", "Cu", "Cu", "Cu", "Cu", "Cu", "Cu", "Cu", "Ga", "Ga", "Ga", "Ga", "Ga", "Ga", "Ga", "Ga", "Ga", "Ga", "Ga", "Ga", "Ga", "Ga", "Ga", "Ga"], "cartesian_positions_angstrom": [[-0.189, 3.492, -14.591], [-1.553, 5.843, -14.581], [1.167, 1.136, -14.579], [-2.922, 8.198, -14.562], [-5.244, 6.844, -14.561], [2.117, 4.825, -14.565], [-3.892, 4.483, -14.561], [3.475, 2.48, -14.56], [0.281, 5.346, -12.827], [1.651, 2.977, -12.824], [-1.076, 7.723, -12.817], [-4.732, 8.679, -12.811], [-3.357, 6.317, -12.796], [-7.092, 7.405, -12.801], [-2.01, 3.986, -12.781], [-0.674, 1.673, -12.785], [-1.537, 2.697, -10.255], [-3.097, 5.394, -10.259], [-7.747, 8.067, -10.257], [-1.537, 8.061, -10.246], [-4.658, 8.086, -10.249], [0.011, 5.378, -10.237], [1.557, 2.699, -10.238], [-3.094, 8.956, -9.664], [-4.66, 6.29, -9.664], [3.116, 3.584, -9.662], [-3.102, 3.594, -9.662], [-1.543, 6.267, -9.66], [1.55, 0.908, -9.659], [0.004, 3.588, -9.658], [-3.104, 8.963, -7.743], [-4.66, 6.28, -7.743], [3.108, 3.585, -7.74], [-3.106, 3.589, -7.74], [-1.552, 6.273, -7.74], [1.551, 0.899, -7.74], [-0.001, 3.586, -7.736], [-4.66, 8.071, -7.18], [-3.107, 5.381, -7.179], [-1.551, 8.067, -7.18], [0.002, 5.379, -7.178], [1.553, 2.691, -7.178], [-1.554, 2.689, -7.179], [-3.105, 10.756, -7.179], [-4.658, 8.07, -5.263], [-3.106, 5.38, -5.262], [-1.552, 8.069, -5.263], [-1.553, 2.689, -5.262], [0.001, 5.38, -5.262], [0.001, -0.001, -5.262], [1.554, 2.69, -5.262], [1.553, 0.896, -4.69], [-4.659, 6.276, -4.69], [-3.106, 8.965, -4.69], [-3.106, 3.586, -4.69], [-1.553, 6.276, -4.69], [3.106, 3.586, -4.689], [0.0, 3.586, -4.69], [1.553, 0.897, -2.781], [-4.659, 6.276, -2.781], [-3.106, 8.966, -2.781], [-3.106, 3.586, -2.781], [-1.553, 6.276, -2.781], [3.106, 3.586, -2.781], [0.0, 3.586, -2.781], [-4.659, 8.069, -2.193], [-3.106, 5.38, -2.193], [-1.553, 8.069, -2.193], [-1.553, 2.69, -2.193], [0.0, 5.38, -2.193], [0.0, 0.0, -2.193], [1.553, 2.69, -2.193], [-4.659, 8.069, -0.294], [-3.106, 5.38, -0.294], [-1.553, 8.069, -0.294], [-1.553, 2.69, -0.294], [0.0, 5.38, -0.294], [0.0, 0.0, -0.294], [1.553, 2.69, -0.294], [1.553, 0.897, 0.294], [-4.659, 6.276, 0.294], [-3.106, 8.966, 0.294], [-3.106, 3.586, 0.294], [-1.553, 6.276, 0.294], [3.106, 3.586, 0.294], [0.0, 3.586, 0.294], [1.553, 0.897, 2.193], [-4.659, 6.276, 2.193], [-3.106, 8.966, 2.193], [-3.106, 3.586, 2.193], [-1.553, 6.276, 2.193], [3.106, 3.586, 2.193], [0.0, 3.586, 2.193], [-4.659, 8.069, 2.781], [-3.106, 5.38, 2.781], [-1.553, 8.069, 2.781], [-1.553, 2.69, 2.781], [0.0, 5.38, 2.781], [0.0, 0.0, 2.781], [1.553, 2.69, 2.781], [-4.658, 8.07, 4.672], [-3.106, 5.38, 4.672], [-1.552, 8.07, 4.671], [-1.553, 2.689, 4.672], [0.002, 5.38, 4.671], [0.001, -0.0, 4.672], [1.555, 2.69, 4.671], [1.553, 0.897, 5.282], [-4.659, 6.277, 5.285], [-3.105, 8.965, 5.283], [-3.105, 3.587, 5.286], [-1.553, 6.275, 5.279], [3.107, 3.585, 5.285], [-0.0, 3.586, 5.278], [-0.001, 3.586, 7.157], [-1.554, 6.275, 7.158], [1.551, 0.899, 7.163], [-3.104, 8.962, 7.164], [-4.662, 6.281, 7.168], [3.109, 3.582, 7.169], [-3.106, 3.587, 7.17], [-0.004, 5.377, 7.783], [1.548, 2.694, 7.787], [-1.551, 8.062, 7.788], [-4.662, 8.078, 7.79], [-3.107, 5.385, 7.79], [-1.549, 2.687, 7.789], [-3.1, 10.752, 7.79], [-0.009, 5.372, 9.652], [1.542, 2.699, 9.659], [-1.547, 8.053, 9.662], [-1.538, 2.68, 9.662], [-3.109, 5.401, 9.664], [-3.086, 10.736, 9.665], [-4.668, 8.095, 9.666], [-3.108, 3.587, 10.232], [3.12, 3.561, 10.255], [-4.676, 6.301, 10.263], [-3.09, 8.935, 10.288], [1.536, 0.924, 10.29], [-1.545, 6.261, 10.299], [-0.006, 3.595, 10.3], [-3.123, 3.605, 12.139], [3.206, 3.39, 12.186], [-4.798, 6.488, 12.2], [-2.997, 8.741, 12.253], [1.427, 1.095, 12.257], [-1.503, 6.185, 12.274], [-0.04, 3.654, 12.275], [-1.862, 4.274, 13.977], [-3.244, 6.628, 13.983], [-6.958, 7.589, 13.987], [-0.508, 1.903, 13.981], [0.338, 5.543, 13.985], [1.712, 3.198, 13.995], [-4.652, 8.954, 13.997], [-0.997, 7.906, 13.995], [-5.111, 7.07, 15.683], [1.293, 1.348, 15.708], [-0.077, 3.718, 15.714], [-1.449, 6.096, 15.714], [-2.814, 8.467, 15.705], [3.598, 2.748, 15.677], [2.245, 5.085, 15.64], [-3.762, 4.731, 15.644], [-5.118, 7.076, 18.173], [1.286, 1.364, 18.185], [-0.075, 3.722, 18.187], [-1.434, 6.076, 18.187], [-2.795, 8.432, 18.184], [3.61, 2.717, 18.17], [2.253, 5.067, 18.15], [-3.76, 4.725, 18.153], [-4.638, 8.936, 19.88], [1.768, 3.223, 19.878], [0.411, 5.574, 19.877], [-0.948, 7.924, 19.878], [-6.97, 7.59, 19.878], [-0.567, 1.876, 19.877], [-1.924, 4.226, 19.876], [-3.28, 6.578, 19.879], [-5.123, 7.084, 21.586], [1.281, 1.371, 21.587], [-0.078, 3.725, 21.593], [-1.435, 6.076, 21.597], [-2.794, 8.43, 21.595], [3.611, 2.716, 21.594], [2.253, 5.068, 21.594], [-3.763, 4.73, 21.591], [-5.115, 7.068, 24.09], [1.285, 1.362, 24.09], [-0.079, 3.723, 24.102], [-1.44, 6.074, 24.11], [-2.796, 8.421, 24.108], [3.614, 2.697, 24.106], [2.26, 5.045, 24.108], [-3.754, 4.708, 24.101]]}, "structure_relaxed_in_r2scan": {"lattice_angstrom": [[4.659, 2.69, 0.0], [-7.765, 8.069, 0.0], [1.021, -3.973, 40.318]], "species": ["Cu", "Cu", "Cu", "Cu", "Cu", "Cu", "Cu", "Cu", "Ga", "Ga", "Ga", "Ga", "Ga", "Ga", "Ga", "Ga", "Al", "Al", "Al", "Al", "Al", "Al", "Al", "N", "N", "N", "N", "N", "N", "N", "Al", "Al", "Al", "Al", "Al", "Al", "Al", "N", "N", "N", "N", "N", "N", "N", "Al", "Al", "Al", "Al", "Al", "Al", "Al", "N", "N", "N", "N", "N", "N", "N", "Al", "Al", "Al", "Al", "Al", "Al", "Al", "N", "N", "N", "N", "N", "N", "N", "Al", "Al", "Al", "Al", "Al", "Al", "Al", "N", "N", "N", "N", "N", "N", "N", "Al", "Al", "Al", "Al", "Al", "Al", "Al", "N", "N", "N", "N", "N", "N", "N", "Al", "Al", "Al", "Al", "Al", "Al", "Al", "N", "N", "N", "N", "N", "N", "N", "Al", "Al", "Al", "Al", "Al", "Al", "Al", "N", "N", "N", "N", "N", "N", "N", "Al", "Al", "Al", "Al", "Al", "Al", "Al", "N", "N", "N", "N", "N", "N", "N", "Ga", "Ga", "Ga", "Ga", "Ga", "Ga", "Ga", "Cu", "Cu", "Cu", "Cu", "Cu", "Cu", "Cu", "Cu", "Ga", "Ga", "Ga", "Ga", "Ga", "Ga", "Ga", "Ga", "Ga", "Ga", "Ga", "Ga", "Ga", "Ga", "Ga", "Ga", "Cu", "Cu", "Cu", "Cu", "Cu", "Cu", "Cu", "Cu", "Ga", "Ga", "Ga", "Ga", "Ga", "Ga", "Ga", "Ga", "Ga", "Ga", "Ga", "Ga", "Ga", "Ga", "Ga", "Ga"], "cartesian_positions_angstrom": [[-0.207, 3.491, -14.626], [-1.577, 5.858, -14.615], [1.155, 1.118, -14.613], [-2.948, 8.204, -14.606], [-5.261, 6.83, -14.604], [2.092, 4.821, -14.635], [-3.917, 4.481, -14.619], [3.45, 2.473, -14.62], [0.26, 5.345, -12.85], [1.634, 2.964, -12.851], [-1.115, 7.728, -12.822], [-4.756, 8.654, -12.821], [-3.383, 6.296, -12.802], [-7.137, 7.409, -12.802], [-2.031, 3.978, -12.805], [-0.706, 1.675, -12.805], [-1.531, 2.7, -10.293], [-3.098, 5.406, -10.285], [-7.738, 8.058, -10.283], [-1.534, 8.056, -10.273], [-4.659, 8.091, -10.274], [0.008, 5.374, -10.277], [1.554, 2.697, -10.278], [-3.092, 8.952, -9.659], [-4.662, 6.293, -9.661], [3.118, 3.582, -9.676], [-3.101, 3.596, -9.678], [-1.54, 6.266, -9.656], [1.551, 0.911, -9.657], [0.007, 3.589, -9.659], [-3.101, 8.961, -7.761], [-4.659, 6.281, -7.762], [3.11, 3.585, -7.77], [-3.104, 3.589, -7.77], [-1.548, 6.273, -7.761], [1.553, 0.901, -7.761], [0.003, 3.587, -7.763], [-4.659, 8.073, -7.167], [-3.106, 5.381, -7.171], [-1.549, 8.066, -7.167], [0.006, 5.379, -7.169], [1.556, 2.693, -7.169], [-1.552, 2.689, -7.175], [-3.104, 10.757, -7.171], [-4.658, 8.07, -5.271], [-3.105, 5.379, -5.273], [-1.551, 8.069, -5.271], [-1.552, 2.69, -5.275], [0.002, 5.38, -5.272], [0.001, -0.0, -5.273], [1.555, 2.691, -5.272], [1.553, 0.897, -4.678], [-4.658, 6.277, -4.677], [-3.104, 8.966, -4.677], [-3.104, 3.587, -4.678], [-1.552, 6.275, -4.678], [3.107, 3.587, -4.678], [0.0, 3.586, -4.679], [1.553, 0.897, -2.781], [-4.659, 6.276, -2.781], [-3.106, 8.966, -2.781], [-3.106, 3.586, -2.781], [-1.553, 6.276, -2.781], [3.106, 3.586, -2.781], [0.0, 3.586, -2.781], [-4.659, 8.069, -2.193], [-3.106, 5.38, -2.193], [-1.553, 8.069, -2.193], [-1.553, 2.69, -2.193], [0.0, 5.38, -2.193], [0.0, 0.0, -2.193], [1.553, 2.69, -2.193], [-4.659, 8.069, -0.294], [-3.106, 5.38, -0.294], [-1.553, 8.069, -0.294], [-1.553, 2.69, -0.294], [0.0, 5.38, -0.294], [0.0, 0.0, -0.294], [1.553, 2.69, -0.294], [1.553, 0.897, 0.294], [-4.659, 6.276, 0.294], [-3.106, 8.966, 0.294], [-3.106, 3.586, 0.294], [-1.553, 6.276, 0.294], [3.106, 3.586, 0.294], [0.0, 3.586, 0.294], [1.553, 0.897, 2.193], [-4.659, 6.276, 2.193], [-3.106, 8.966, 2.193], [-3.106, 3.586, 2.193], [-1.553, 6.276, 2.193], [3.106, 3.586, 2.193], [0.0, 3.586, 2.193], [-4.659, 8.069, 2.781], [-3.106, 5.38, 2.781], [-1.553, 8.069, 2.781], [-1.553, 2.69, 2.781], [0.0, 5.38, 2.781], [0.0, 0.0, 2.781], [1.553, 2.69, 2.781], [-4.658, 8.071, 4.679], [-3.106, 5.38, 4.68], [-1.551, 8.07, 4.679], [-1.553, 2.69, 4.68], [0.002, 5.381, 4.68], [0.001, 0.001, 4.68], [1.554, 2.692, 4.679], [1.554, 0.899, 5.273], [-4.658, 6.278, 5.277], [-3.104, 8.966, 5.274], [-3.104, 3.588, 5.281], [-1.552, 6.276, 5.272], [3.108, 3.587, 5.277], [-0.0, 3.587, 5.272], [-0.0, 3.588, 7.167], [-1.552, 6.276, 7.168], [1.553, 0.903, 7.171], [-3.1, 8.964, 7.172], [-4.658, 6.284, 7.177], [3.111, 3.585, 7.178], [-3.103, 3.589, 7.184], [-0.002, 5.378, 7.763], [1.55, 2.698, 7.766], [-1.546, 8.064, 7.766], [-4.66, 8.082, 7.767], [-3.106, 5.389, 7.775], [-1.546, 2.688, 7.775], [-3.097, 10.753, 7.768], [-0.009, 5.374, 9.659], [1.546, 2.706, 9.666], [-1.54, 8.057, 9.668], [-1.534, 2.681, 9.678], [-3.108, 5.408, 9.677], [-3.082, 10.741, 9.668], [-4.664, 8.1, 9.668], [-3.106, 3.592, 10.199], [3.125, 3.561, 10.228], [-4.674, 6.31, 10.236], [-3.085, 8.94, 10.248], [1.541, 0.929, 10.25], [-1.541, 6.268, 10.268], [-0.002, 3.599, 10.271], [-3.122, 3.61, 12.123], [3.252, 3.325, 12.182], [-4.828, 6.554, 12.198], [-2.974, 8.725, 12.236], [1.418, 1.11, 12.242], [-1.499, 6.182, 12.273], [-0.046, 3.65, 12.277], [-1.881, 4.258, 13.97], [-3.255, 6.588, 13.961], [-6.98, 7.593, 13.948], [-0.551, 1.908, 13.966], [0.347, 5.541, 13.964], [1.716, 3.205, 13.96], [-4.654, 8.931, 13.948], [-0.985, 7.901, 13.961], [-5.123, 7.067, 15.646], [1.282, 1.353, 15.656], [-0.082, 3.718, 15.679], [-1.456, 6.088, 15.676], [-2.821, 8.449, 15.654], [3.587, 2.732, 15.644], [2.236, 5.074, 15.631], [-3.77, 4.724, 15.633], [-5.12, 7.072, 18.125], [1.286, 1.362, 18.13], [-0.076, 3.72, 18.143], [-1.443, 6.074, 18.141], [-2.803, 8.43, 18.129], [3.605, 2.718, 18.122], [2.251, 5.067, 18.117], [-3.763, 4.722, 18.118], [-4.642, 8.932, 19.819], [1.768, 3.218, 19.827], [0.412, 5.571, 19.831], [-0.949, 7.923, 19.824], [-6.97, 7.588, 19.819], [-0.567, 1.871, 19.826], [-1.928, 4.221, 19.83], [-3.286, 6.573, 19.825], [-5.125, 7.085, 21.522], [1.276, 1.37, 21.522], [-0.084, 3.726, 21.53], [-1.443, 6.082, 21.531], [-2.799, 8.429, 21.524], [3.611, 2.705, 21.526], [2.255, 5.059, 21.535], [-3.762, 4.727, 21.532], [-5.121, 7.063, 23.999], [1.274, 1.364, 23.999], [-0.088, 3.728, 24.007], [-1.44, 6.077, 24.014], [-2.793, 8.422, 24.014], [3.614, 2.7, 24.015], [2.26, 5.044, 24.014], [-3.756, 4.702, 24.007]]}}, {"contact_face": "(001)", "contact_strains_percent": [0.2, -6.5], "area_angstrom2": 66.8, "formula": "Al72Cu27Ga53N72", "electron_barrier_eV": 1.83, "hole_barrier_eV": 3.78, "interface_energy_J_per_m2": 1.39, "rough_electron_barrier_at_the_opposite_face_eV": 2.73, "k_mesh": [4, 4, 1], "largest_force_eV_per_angstrom": 0.073, "relaxation_settled": true, "thickest_mixed_layer_angstrom": 0.0, "contact_atoms": 80, "contact_atoms_over_3.6_angstrom_from_the_semiconductors": 63, "structure_from_the_learned_potential": {"lattice_angstrom": [[-3.106, 5.38, 0.0], [-7.765, -8.069, 0.0], [1.377, 5.462, 40.332]], "species": ["Cu", "Cu", "Cu", "Cu", "Cu", "Cu", "Cu", "Cu", "Cu", "Ga", "Ga", "Ga", "Ga", "Ga", "Ga", "Ga", "Ga", "Ga", "Al", "Al", "Al", "Al", "Al", "Al", "Al", "Al", "N", "N", "N", "N", "N", "N", "N", "N", "Al", "Al", "Al", "Al", "Al", "Al", "Al", "Al", "N", "N", "N", "N", "N", "N", "N", "N", "Al", "Al", "Al", "Al", "Al", "Al", "Al", "Al", "N", "N", "N", "N", "N", "N", "N", "N", "Al", "Al", "Al", "Al", "Al", "Al", "Al", "Al", "N", "N", "N", "N", "N", "N", "N", "N", "Al", "Al", "Al", "Al", "Al", "Al", "Al", "Al", "N", "N", "N", "N", "N", "N", "N", "N", "Al", "Al", "Al", "Al", "Al", "Al", "Al", "Al", "N", "N", "N", "N", "N", "N", "N", "N", "Al", "Al", "Al", "Al", "Al", "Al", "Al", "Al", "N", "N", "N", "N", "N", "N", "N", "N", "Al", "Al", "Al", "Al", "Al", "Al", "Al", "Al", "N", "N", "N", "N", "N", "N", "N", "N", "Al", "Al", "Al", "Al", "Al", "Al", "Al", "Al", "N", "N", "N", "N", "N", "N", "N", "N", "Ga", "Ga", "Ga", "Ga", "Ga", "Ga", "Ga", "Ga", "Cu", "Cu", "Cu", "Cu", "Cu", "Cu", "Cu", "Cu", "Cu", "Ga", "Ga", "Ga", "Ga", "Ga", "Ga", "Ga", "Ga", "Ga", "Ga", "Ga", "Ga", "Ga", "Ga", "Ga", "Ga", "Ga", "Ga", "Cu", "Cu", "Cu", "Cu", "Cu", "Cu", "Cu", "Cu", "Cu", "Ga", "Ga", "Ga", "Ga", "Ga", "Ga", "Ga", "Ga", "Ga", "Ga", "Ga", "Ga", "Ga", "Ga", "Ga", "Ga", "Ga", "Ga"], "cartesian_positions_angstrom": [[-1.401, 0.761, -14.587], [-7.779, -4.923, -14.579], [-2.778, -1.626, -14.573], [-6.39, -2.527, -14.561], [-5.0, -0.13, -14.556], [-3.615, 2.25, -14.56], [-10.003, -3.443, -14.553], [-4.152, -4.025, -14.546], [-8.629, -1.051, -14.541], [-3.208, 0.305, -12.823], [-1.816, 2.705, -12.823], [-4.609, -2.098, -12.813], [-8.194, -2.952, -12.812], [-6.006, -4.507, -12.8], [-6.808, -0.53, -12.796], [-7.382, -6.881, -12.79], [-5.435, 1.869, -12.788], [-4.078, 4.224, -12.781], [-0.009, 0.012, -10.257], [-4.674, 2.692, -10.258], [-6.212, -5.361, -10.257], [-6.228, -0.01, -10.253], [-4.656, -2.672, -10.247], [-7.779, -2.702, -10.242], [-1.562, 2.686, -10.238], [-3.11, 0.01, -10.239], [-9.316, -1.781, -9.663], [-4.653, -4.466, -9.664], [-3.111, 3.589, -9.66], [-6.224, -1.808, -9.66], [-4.671, 0.89, -9.661], [-3.101, -1.78, -9.661], [-1.555, 0.896, -9.659], [-7.773, -4.495, -9.658], [-9.316, -1.79, -7.742], [-4.656, -4.479, -7.743], [-3.107, 3.587, -7.739], [-3.104, -1.791, -7.74], [-4.662, 0.895, -7.74], [-6.214, -1.797, -7.741], [-1.552, 0.896, -7.738], [-7.766, -4.487, -7.739], [-1.554, 2.688, -7.177], [-4.657, -2.688, -7.179], [-7.767, -2.693, -7.179], [-3.106, 0.001, -7.178], [-10.869, -2.689, -7.18], [-6.208, -5.378, -7.18], [-6.213, -0.003, -7.18], [-4.659, 2.688, -7.18], [-7.765, -2.691, -5.263], [-6.212, -0.001, -5.263], [-4.658, 2.689, -5.262], [-6.21, -5.379, -5.263], [-4.658, -2.689, -5.263], [-3.106, 0.0, -5.262], [-9.318, -5.38, -5.262], [0.002, 0.0, -5.262], [-9.317, -1.793, -4.69], [-4.658, -4.483, -4.689], [-3.105, -1.793, -4.689], [-7.765, -4.484, -4.69], [-6.212, -1.794, -4.69], [-4.66, 0.896, -4.69], [-3.106, 3.586, -4.69], [-1.553, 0.896, -4.69], [-9.318, -1.793, -2.781], [-4.659, -4.483, -2.781], [-3.106, -1.793, -2.781], [-7.765, -4.483, -2.781], [-6.212, -1.793, -2.781], [-4.659, 0.897, -2.781], [-3.106, 3.586, -2.781], [-1.553, 0.897, -2.781], [-7.765, -2.69, -2.193], [-6.212, 0.0, -2.193], [-4.659, 2.69, -2.193], [-6.212, -5.38, -2.193], [-4.659, -2.69, -2.193], [-3.106, 0.0, -2.193], [-9.318, -5.38, -2.193], [0.0, 0.0, -2.193], [-7.765, -2.69, -0.294], [-6.212, 0.0, -0.294], [-4.659, 2.69, -0.294], [-6.212, -5.38, -0.294], [-4.659, -2.69, -0.294], [-3.106, 0.0, -0.294], [-9.318, -5.38, -0.294], [0.0, 0.0, -0.294], [-9.318, -1.793, 0.294], [-4.659, -4.483, 0.294], [-3.106, -1.793, 0.294], [-7.765, -4.483, 0.294], [-6.212, -1.793, 0.294], [-4.659, 0.897, 0.294], [-3.106, 3.586, 0.294], [-1.553, 0.897, 0.294], [-9.318, -1.793, 2.193], [-4.659, -4.483, 2.193], [-3.106, -1.793, 2.193], [-7.765, -4.483, 2.193], [-6.212, -1.793, 2.193], [-4.659, 0.897, 2.193], [-3.106, 3.586, 2.193], [-1.553, 0.897, 2.193], [-7.765, -2.69, 2.781], [-6.212, 0.0, 2.781], [-4.659, 2.69, 2.781], [-6.212, -5.38, 2.781], [-4.659, -2.69, 2.781], [-3.106, 0.0, 2.781], [-9.318, -5.38, 2.781], [0.0, 0.0, 2.781], [-7.763, -2.689, 4.671], [-6.212, 0.0, 4.67], [-4.659, 2.69, 4.67], [-6.211, -5.38, 4.672], [-4.658, -2.69, 4.673], [-3.104, 0.0, 4.672], [-9.315, -5.379, 4.671], [0.0, 0.0, 4.671], [-9.317, -1.795, 5.281], [-4.659, -4.485, 5.284], [-3.106, -1.794, 5.286], [-7.764, -4.481, 5.284], [-6.211, -1.793, 5.283], [-4.659, 0.896, 5.279], [-3.106, 3.585, 5.278], [-1.552, 0.898, 5.285], [-3.105, 3.585, 7.157], [-4.659, 0.898, 7.158], [-9.318, -1.798, 7.162], [-6.211, -1.789, 7.164], [-4.661, -4.489, 7.167], [-3.108, -1.795, 7.169], [-1.552, 0.901, 7.169], [-7.763, -4.477, 7.168], [-3.107, 5.372, 7.784], [-4.664, -2.696, 7.785], [-4.655, 2.688, 7.785], [-6.217, -5.388, 7.786], [-3.108, 0.003, 7.787], [-6.207, 0.004, 7.791], [-9.316, -5.371, 7.792], [-7.761, -2.681, 7.795], [-3.106, 5.358, 9.655], [-4.674, -2.707, 9.657], [-4.649, 2.683, 9.656], [-3.111, 0.01, 9.658], [-6.225, -5.404, 9.659], [-6.201, 0.009, 9.667], [-9.306, -5.352, 9.667], [-7.753, -2.665, 9.674], [-3.112, -1.803, 10.233], [-1.543, 0.91, 10.238], [-4.675, -4.513, 10.262], [-7.741, -4.454, 10.276], [-9.337, -1.823, 10.289], [-6.191, -1.77, 10.294], [-3.112, 3.572, 10.301], [-4.652, 0.906, 10.304], [-3.15, -1.86, 12.147], [-1.47, 1.006, 12.158], [-4.788, -4.694, 12.206], [-7.59, -4.272, 12.226], [-9.445, -1.984, 12.258], [-6.089, -1.629, 12.261], [-3.139, 3.492, 12.278], [-4.636, 0.958, 12.28], [-4.27, -0.881, 13.958], [-0.439, -0.078, 13.968], [-5.626, -3.31, 13.977], [-7.785, -1.8, 14.0], [-2.845, 1.496, 13.981], [-9.171, -4.2, 14.001], [-4.952, 2.922, 13.981], [-6.896, -5.731, 14.002], [-6.385, 0.57, 14.015], [-9.58, -2.246, 15.713], [-7.382, -3.789, 15.706], [-5.108, -5.217, 15.694], [-3.203, 3.419, 15.708], [-8.749, -6.189, 15.648], [-4.605, 1.015, 15.711], [-2.356, -0.481, 15.598], [-6.002, -1.389, 15.711], [-3.741, -2.832, 15.625], [-9.587, -2.281, 18.185], [-7.353, -3.794, 18.182], [-5.099, -5.27, 18.174], [-3.204, 3.393, 18.18], [-8.734, -6.181, 18.147], [-4.586, 0.995, 18.181], [-2.345, -0.497, 18.118], [-5.97, -1.401, 18.183], [-3.72, -2.883, 18.133], [-9.166, -4.23, 19.872], [-6.926, -5.721, 19.864], [-7.78, -1.835, 19.874], [-2.776, 1.449, 19.863], [-0.547, -0.043, 19.856], [-4.15, -0.939, 19.859], [-5.026, 2.949, 19.855], [-5.532, -3.327, 19.864], [-6.398, 0.559, 19.865], [-9.604, -2.281, 21.562], [-7.353, -3.773, 21.576], [-5.109, -5.266, 21.56], [-3.22, 3.397, 21.57], [-8.738, -6.164, 21.575], [-4.592, 1.008, 21.575], [-2.35, -0.484, 21.572], [-5.968, -1.382, 21.577], [-3.725, -2.873, 21.566], [-9.593, -2.31, 24.059], [-7.336, -3.8, 24.084], [-5.096, -5.293, 24.057], [-3.21, 3.361, 24.073], [-8.718, -6.18, 24.087], [-4.581, 0.966, 24.084], [-2.329, -0.5, 24.084], [-5.956, -1.421, 24.086], [-3.708, -2.896, 24.07]]}, "structure_relaxed_in_r2scan": {"lattice_angstrom": [[-3.106, 5.38, 0.0], [-7.765, -8.069, 0.0], [1.361, 5.447, 40.277]], "species": ["Cu", "Cu", "Cu", "Cu", "Cu", "Cu", "Cu", "Cu", "Cu", "Ga", "Ga", "Ga", "Ga", "Ga", "Ga", "Ga", "Ga", "Ga", "Al", "Al", "Al", "Al", "Al", "Al", "Al", "Al", "N", "N", "N", "N", "N", "N", "N", "N", "Al", "Al", "Al", "Al", "Al", "Al", "Al", "Al", "N", "N", "N", "N", "N", "N", "N", "N", "Al", "Al", "Al", "Al", "Al", "Al", "Al", "Al", "N", "N", "N", "N", "N", "N", "N", "N", "Al", "Al", "Al", "Al", "Al", "Al", "Al", "Al", "N", "N", "N", "N", "N", "N", "N", "N", "Al", "Al", "Al", "Al", "Al", "Al", "Al", "Al", "N", "N", "N", "N", "N", "N", "N", "N", "Al", "Al", "Al", "Al", "Al", "Al", "Al", "Al", "N", "N", "N", "N", "N", "N", "N", "N", "Al", "Al", "Al", "Al", "Al", "Al", "Al", "Al", "N", "N", "N", "N", "N", "N", "N", "N", "Al", "Al", "Al", "Al", "Al", "Al", "Al", "Al", "N", "N", "N", "N", "N", "N", "N", "N", "Al", "Al", "Al", "Al", "Al", "Al", "Al", "Al", "N", "N", "N", "N", "N", "N", "N", "N", "Ga", "Ga", "Ga", "Ga", "Ga", "Ga", "Ga", "Ga", "Cu", "Cu", "Cu", "Cu", "Cu", "Cu", "Cu", "Cu", "Cu", "Ga", "Ga", "Ga", "Ga", "Ga", "Ga", "Ga", "Ga", "Ga", "Ga", "Ga", "Ga", "Ga", "Ga", "Ga", "Ga", "Ga", "Ga", "Cu", "Cu", "Cu", "Cu", "Cu", "Cu", "Cu", "Cu", "Cu", "Ga", "Ga", "Ga", "Ga", "Ga", "Ga", "Ga", "Ga", "Ga", "Ga", "Ga", "Ga", "Ga", "Ga", "Ga", "Ga", "Ga", "Ga"], "cartesian_positions_angstrom": [[-1.386, 0.772, -14.578], [-7.752, -4.894, -14.579], [-2.778, -1.638, -14.572], [-6.361, -2.5, -14.578], [-4.979, -0.121, -14.583], [-3.592, 2.249, -14.59], [-9.971, -3.443, -14.586], [-4.147, -4.041, -14.564], [-8.607, -1.054, -14.57], [-3.184, 0.292, -12.84], [-1.788, 2.709, -12.846], [-4.585, -2.115, -12.817], [-8.162, -2.943, -12.826], [-5.98, -4.514, -12.798], [-6.783, -0.539, -12.8], [-7.358, -6.883, -12.786], [-5.416, 1.853, -12.785], [-4.059, 4.218, -12.784], [-0.015, 0.018, -10.294], [-4.683, 2.687, -10.29], [-6.215, -5.353, -10.286], [-6.234, -0.014, -10.281], [-4.656, -2.671, -10.276], [-7.78, -2.702, -10.277], [-1.558, 2.684, -10.278], [-3.105, 0.004, -10.276], [-9.319, -1.778, -9.673], [-4.655, -4.465, -9.662], [-3.115, 3.589, -9.68], [-6.226, -1.809, -9.661], [-4.671, 0.884, -9.67], [-3.104, -1.782, -9.658], [-1.559, 0.898, -9.659], [-7.778, -4.492, -9.66], [-9.319, -1.788, -7.768], [-4.658, -4.478, -7.763], [-3.109, 3.587, -7.771], [-3.105, -1.79, -7.762], [-4.663, 0.892, -7.766], [-6.217, -1.798, -7.762], [-1.555, 0.897, -7.763], [-7.769, -4.486, -7.763], [-1.557, 2.69, -7.17], [-4.658, -2.686, -7.168], [-7.77, -2.692, -7.17], [-3.107, 0.002, -7.168], [-10.87, -2.689, -7.175], [-6.211, -5.376, -7.171], [-6.214, -0.003, -7.17], [-4.659, 2.688, -7.174], [-7.767, -2.69, -5.272], [-6.213, -0.001, -5.272], [-4.659, 2.689, -5.274], [-6.212, -5.379, -5.273], [-4.659, -2.689, -5.271], [-3.107, 0.001, -5.272], [-9.32, -5.38, -5.273], [-0.0, -0.0, -5.275], [-9.32, -1.793, -4.678], [-4.66, -4.483, -4.678], [-3.106, -1.794, -4.678], [-7.767, -4.484, -4.678], [-6.214, -1.794, -4.678], [-4.661, 0.896, -4.678], [-3.108, 3.587, -4.679], [-1.554, 0.896, -4.679], [-9.318, -1.793, -2.781], [-4.659, -4.483, -2.781], [-3.106, -1.793, -2.781], [-7.765, -4.483, -2.781], [-6.212, -1.793, -2.781], [-4.659, 0.897, -2.781], [-3.106, 3.586, -2.781], [-1.553, 0.897, -2.781], [-7.765, -2.69, -2.193], [-6.212, 0.0, -2.193], [-4.659, 2.69, -2.193], [-6.212, -5.38, -2.193], [-4.659, -2.69, -2.193], [-3.106, 0.0, -2.193], [-9.318, -5.38, -2.193], [0.0, 0.0, -2.193], [-7.765, -2.69, -0.294], [-6.212, 0.0, -0.294], [-4.659, 2.69, -0.294], [-6.212, -5.38, -0.294], [-4.659, -2.69, -0.294], [-3.106, 0.0, -0.294], [-9.318, -5.38, -0.294], [0.0, 0.0, -0.294], [-9.318, -1.793, 0.294], [-4.659, -4.483, 0.294], [-3.106, -1.793, 0.294], [-7.765, -4.483, 0.294], [-6.212, -1.793, 0.294], [-4.659, 0.897, 0.294], [-3.106, 3.586, 0.294], [-1.553, 0.897, 0.294], [-9.318, -1.793, 2.193], [-4.659, -4.483, 2.193], [-3.106, -1.793, 2.193], [-7.765, -4.483, 2.193], [-6.212, -1.793, 2.193], [-4.659, 0.897, 2.193], [-3.106, 3.586, 2.193], [-1.553, 0.897, 2.193], [-7.765, -2.69, 2.781], [-6.212, 0.0, 2.781], [-4.659, 2.69, 2.781], [-6.212, -5.38, 2.781], [-4.659, -2.69, 2.781], [-3.106, 0.0, 2.781], [-9.318, -5.38, 2.781], [0.0, 0.0, 2.781], [-7.766, -2.688, 4.679], [-6.213, 0.001, 4.679], [-4.662, 2.691, 4.679], [-6.214, -5.379, 4.68], [-4.66, -2.69, 4.681], [-3.106, 0.001, 4.68], [-9.318, -5.378, 4.679], [-0.003, 0.001, 4.68], [-9.321, -1.794, 5.273], [-4.661, -4.484, 5.276], [-3.108, -1.792, 5.279], [-7.767, -4.48, 5.276], [-6.213, -1.791, 5.275], [-4.66, 0.897, 5.273], [-3.108, 3.586, 5.271], [-1.556, 0.899, 5.279], [-3.109, 3.586, 7.166], [-4.66, 0.899, 7.169], [-9.322, -1.795, 7.17], [-6.212, -1.786, 7.173], [-4.664, -4.487, 7.175], [-3.111, -1.793, 7.181], [-1.557, 0.903, 7.18], [-7.766, -4.473, 7.176], [-3.111, 5.374, 7.762], [-4.666, -2.695, 7.769], [-4.658, 2.69, 7.766], [-6.22, -5.386, 7.763], [-3.11, 0.004, 7.775], [-6.209, 0.008, 7.772], [-9.318, -5.366, 7.772], [-7.763, -2.676, 7.771], [-3.116, 5.364, 9.659], [-4.683, -2.707, 9.668], [-4.655, 2.685, 9.664], [-3.115, 0.013, 9.678], [-6.234, -5.397, 9.662], [-6.207, 0.014, 9.676], [-9.313, -5.343, 9.675], [-7.76, -2.658, 9.676], [-3.117, -1.803, 10.205], [-1.547, 0.92, 10.21], [-4.682, -4.513, 10.232], [-7.749, -4.446, 10.239], [-9.344, -1.816, 10.246], [-6.198, -1.765, 10.26], [-3.121, 3.58, 10.268], [-4.658, 0.909, 10.276], [-3.19, -1.908, 12.134], [-1.426, 1.08, 12.147], [-4.847, -4.765, 12.198], [-7.559, -4.222, 12.211], [-9.482, -2.008, 12.232], [-6.04, -1.607, 12.252], [-3.151, 3.467, 12.269], [-4.606, 0.963, 12.278], [-4.218, -0.864, 13.945], [-0.455, -0.106, 13.925], [-5.575, -3.302, 13.943], [-7.775, -1.835, 13.91], [-2.821, 1.46, 13.96], [-9.16, -4.243, 13.943], [-4.955, 2.917, 13.941], [-6.882, -5.739, 13.944], [-6.381, 0.566, 13.943], [-9.555, -2.27, 15.633], [-7.366, -3.808, 15.638], [-5.08, -5.239, 15.627], [-3.182, 3.395, 15.646], [-8.73, -6.207, 15.611], [-4.599, 1.011, 15.656], [-2.336, -0.495, 15.586], [-5.996, -1.396, 15.639], [-3.719, -2.843, 15.596], [-9.579, -2.287, 18.132], [-7.35, -3.799, 18.138], [-5.091, -5.27, 18.128], [-3.2, 3.383, 18.134], [-8.727, -6.184, 18.118], [-4.589, 0.983, 18.138], [-2.338, -0.496, 18.102], [-5.969, -1.41, 18.136], [-3.713, -2.88, 18.108], [-9.159, -4.238, 19.826], [-6.914, -5.735, 19.812], [-7.775, -1.844, 19.825], [-2.771, 1.438, 19.823], [-0.531, -0.05, 19.812], [-4.146, -0.955, 19.818], [-5.013, 2.943, 19.816], [-5.527, -3.341, 19.814], [-6.392, 0.55, 19.823], [-9.587, -2.297, 21.512], [-7.347, -3.785, 21.528], [-5.097, -5.277, 21.511], [-3.207, 3.377, 21.516], [-8.723, -6.173, 21.528], [-4.587, 0.989, 21.522], [-2.336, -0.492, 21.517], [-5.967, -1.397, 21.528], [-3.716, -2.883, 21.512], [-9.577, -2.325, 24.015], [-7.343, -3.804, 24.056], [-5.082, -5.296, 24.015], [-3.203, 3.348, 24.02], [-8.719, -6.182, 24.048], [-4.59, 0.959, 24.035], [-2.324, -0.493, 24.026], [-5.968, -1.426, 24.05], [-3.697, -2.886, 24.016]]}}], "run_times": ["structure search with the learned potential PET-MAD, 5 runs (101 to 251 atoms): 653 to 1,457 s each on 16 vCPUs (AMD EPYC).", "r²SCAN relaxation in our DFT code, 3 runs (197 to 251 atoms): 623 to 1,290 s each on 16 vCPUs (Intel Xeon).", "r²SCAN single point in our DFT code (251 atoms): 4,333 s on 16 vCPUs (Intel Xeon).", "r²SCAN single point in our DFT code, 2 runs (197 to 224 atoms): 418 to 623 s each on 16 vCPUs (Intel Xeon)."]}